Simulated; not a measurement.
{"formula": "Sr2TcO3N", "space_group": "Cmcm", "property": "refractive index and optical absorption", "method": {"name": "r²SCAN by independent particles, moved to HSE06's gap, without excitons, local fields, phonons or spin–orbit coupling", "program": "dft", "known_error": "We have no test on magnets, and in our tests on 54 other crystals with direct gaps over 1.2 eV, it missed the refractive index measured below the gap by 3% on average."}, "notes": ["The onsets share the error of HSE06's gap. In our one test on a magnet of a 4d or 5d metal HSE06's gap was about 2 eV wider than the measured one, and in 44 magnetic insulators of 3d metals it missed by 0.7 eV on average.", "The remaining notes are on the crystal's structure and ground state.", "r²SCAN can choose the wrong magnetic order, or give one to a crystal that really has none."], "caution": "Some of these results are doubtful; see the notes after them.", "structure": {"cell": {"a": 12.795, "b": 5.509, "c": 5.484}, "sites": [["Sr", "8g", 0.1468, 0.2286, 0.25], ["Tc", "4c", 0, 0.7209, 0.25], ["O", "4a", 0, 0, 0], ["O", "8g", 0.1615, 0.7524, 0.25], ["N", "4b", 0, 0.5, 0]], "relaxed_in": "r²SCAN", "starting_structure": "a guess, made by putting other elements into another crystal's structure, and relaxing or resizing it with learned potentials"}, "values": {"refractive_index_at_long_wavelengths": 3.52, "electronic_permittivity": 13.8, "refractive_index_at_589_nm": 2.08, "refractive_index_at_589_nm_by_polarisation": {"along a": 2.24, "along b": 3.25, "along c": 0.73}, "birefringence_at_long_wavelengths": 2.845, "birefringence_at_589_nm": 2.653, "abbe_number": null, "onset_of_direct_absorption_at_1_per_μm_eV": 1.21, "onset_above_band_gap_eV": 0.2, "onset_of_direct_absorption_at_10_per_μm_eV": 1.26, "direct_absorption_at_589_nm_per_μm": 16, "efficiency_of_an_ideal_solar_cell_0.5_μm_thick_by_direct_absorption_percent": 28.0}, "ground_state": {"method": "r²SCAN", "program": "dft", "energy_above_hull_meV_per_atom": 0, "magnetic_order": "antiferromagnetic"}, "notes_on_the_results": {"notes": ["Every transition is moved up by 0.82 eV, which makes the least direct gap 1.04 eV, as in HSE06. The band gap in HSE06 is 1.02 eV, and without phonons nothing is absorbed between the two.", "The transition across r²SCAN's least direct gap is weak: its Kane energy 2|p|²/m is 0.02 eV, as a mean over polarisations (0.02 along a, 0.01 along b and 0.04 along c). That is summed over the 2 transitions within about 0.03 eV of the lowest. The first transition at that point whose mean Kane energy is 1 eV or more lies 0.29 eV higher.", "Some polarisation reaches 1 per μm at 1.10 eV, and at 1.47 eV all of them do, a spread of 0.37 eV. By axis, it is first reached at 1.47 eV along a, 1.22 eV along b and 1.17 eV along c.", "Up to 8 eV, the mean ε₂, smoothed by 0.1 eV, has peaks of 43 at 1.4 eV, 13 at 2.5 eV, 4.4 at 5.1 eV and 4.5 at 6.3 eV.", "Light of 589 nm lies above the direct gap, so the index there is the real part of a complex one, which we haven't tested and which can change fast with the wavelength. The mean index rises by 0.6704 from 656 to 486 nm, for an Abbe number of 1.6, which doesn't count, since the crystal absorbs at or near those wavelengths.", "The mean indices, the absorption, its onsets and the efficiency are from n and k averaged over the three principal polarisations, whose permittivities are the eigenvalues of the complex tensor. The electronic permittivity is the mean of those eigenvalues in the static limit, and so needn't be the mean index squared. At 589 nm the three polarisations have indices of 0.67, 2.24 and 3.32, and coefficients 4πk/λ of 43, 0.39 and 3.8 per μm. The calculated state has less symmetry than the space group, so the principal polarisations aren't those that the space group singles out, and this spectrum is that of one domain. The onsets that are given for single polarisations are for linear ones, which needn't be these. Where the polarisations differ much, a real film or powder can be far from their mean, depending on its grains' size and orientation. For the first polarisation, ε₁ is negative, and a flat face would reflect 61% of the light, so the coefficient says how fast light dies away inside the crystal, and not how much of a beam is absorbed. Strong transitions at lower photon energies push at least one polarisation's ε₁ near or below zero there. Local fields and those transitions' lifetimes would move and weaken that resonance, so the values at this wavelength are only rough.", "Sunlight (AM1.5G) offers 47.3 mA/cm² above the band gap of 1.02 eV, of which a film 500 nm thick on a mirror, with no reflection at its front, absorbs 42.1. With only the radiative loss of a perfect absorber with that gap, a film's efficiency would be 28.0%. That is as uncertain as the absorption near the edge.", "The shift exceeds the gap that it corrects, so the strength of the absorption near the edge is uncertain. Where that absorption is strong, the index is uncertain too, even at long wavelengths. In a magnet one shift for all transitions is crude, and those within an ion's own shell, which colour many such crystals, are missing. Its magnetic order, with its orbitals, has less symmetry than the given structure, and so adds to any difference between polarisations. Domains, or warmth, would average that part out.", "The order of its spins splits polarisations that the given structure makes alike, so the spread of the onsets is unsure, and the birefringence may owe something to that order.", "HSE06 can hold up moments and open a false gap in a compound of a 4d or 5d metal that is really a metal, as many ruthenates and molybdates are.", "The remaining notes are on the crystal's structure and ground state.", "In its magnetic order, a distortion strains the crystal by up to 0.6%, which is averaged out in the structure that is given.", "Without a U, the gap in r²SCAN of a compound with moments on an open d shell can be several times too narrow."]}, "run_times": {"this_property": ["HSE06 single point with band energies (28 atoms, 18 k-points, bands at 9 k-points, spin-polarised): 3.0 min on 16 vCPUs (Intel Xeon).", "r²SCAN single point with independent-particle optics (28 atoms, 288 k-points, 72-point k-mesh for the optics, 259 bands, k·p interpolation between the k-points, spin-polarised): 7.8 min on 16 vCPUs (Intel Xeon).", "r²SCAN single point with independent-particle optics (28 atoms, 288 k-points, 1 k-point for the optics, 93 empty bands, spin-polarised): 4.1 min on 16 vCPUs (Intel Xeon).", "Together these used 4.0 vCPU-hours."]}}